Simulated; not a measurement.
{"formula": "Co8O2(AsO6)(AsO4)2", "space_group": "C2/m", "property": "orbital make-up of the electronic states", "method": {"name": "r²SCAN+U (U = 2.3 eV on Co), with Löwdin's projections of the states", "program": "our DFT code", "known_error": "In our tests on eleven compounds of Cr to Ni, VASP's U, which acts on other orbitals than our DFT code's, gave the d states 1 to 9 points more of the valence edge, in one made the lowest empty state another band's, and moved the d states' centre up by up to 0.4 eV and the anion's p down by up to 0.6 in the five where those were compared, while another choice of orbitals often changes a share by 10 to 60% of itself."}, "notes": ["Our DFT code projects the states on free atoms' orbitals, made orthogonal by Löwdin's method, and our own script averages over energy, so counts and shares are approximate.", "A shell's centre is the mean energy of the middle 80% of its filled states, over all its element's atoms, and its marks are the means around their 10% and 90% points. Its count includes its share of the bonds, so a formally empty shell has one too.", "What a shell has below the lowest energy that is counted, as in the 2s bands of N, O and F, is left out, so its count can be short.", "Energies are from the valence-band top, and states are counted down to −12 eV, or −17 for As 4s. A shell may have gaps between its marks, so its centre is a mean and needn't be a level. Weight in a distant band can pull a mark far out, and the centre too.", "The U lowers the filled states of the shell that it acts on and raises the empty ones, so these figures depend on its size.", "The shares of the highest filled and the lowest empty state are means over any states that are degenerate with them. Those within 0.3 eV can differ, since a flatter band nearby can outweigh that state.", "The rest of the states lies in shells that aren't named, such as most elements' outer s, or in no orbital, as between the atoms. Most metals' empty p shells aren't projected on, so their neighbours' counts and shares take in part of that weight.", "The remaining notes are on the crystal's structure and ground state.", "In our tests on oxides, the gap in r²SCAN with a U missed measured ones by 0.5 eV on average, and was about as often too wide as too narrow.", "r²SCAN+U can choose the wrong magnetic order, or give one to a crystal that really has none."], "caution": "The crystal's structure or ground state is in some doubt; see the notes after the results.", "values": {"filled_shells": {"Co 3d": {"electrons_per_atom": 7.2, "centre_eV": -2.95, "lower_mark_eV": -5.6, "upper_mark_eV": -0.7}, "As 4s": {"electrons_per_atom": 0.6, "centre_eV": -10.11, "lower_mark_eV": -10.4, "upper_mark_eV": -7.4}, "As 4p": {"electrons_per_atom": 1.2, "centre_eV": -6.35, "lower_mark_eV": -7.3, "upper_mark_eV": -3.3}, "O 2p": {"electrons_per_atom": 5.1, "centre_eV": -3.9, "lower_mark_eV": -7.1, "upper_mark_eV": -1.2}}, "shares_within_0.3_eV_of_the_valence_band_top_percent": {"O 2p": 50, "Co 3d": 47, "the rest": 2}, "shares_within_0.3_eV_of_the_conduction_band_bottom_percent": {"O 2p": 59, "Co 3d": 39, "the rest": 2}, "shares_of_the_highest_filled_state_percent": {"Co 3d": 51, "O 2p": 47, "the rest": 2}, "shares_of_the_lowest_empty_state_percent": {"O 2p": 68, "Co 3d": 31, "the rest": 1}}, "structure": {"cell": {"a": 10.475, "b": 6.066, "c": 9.877, "beta": 111.35}, "sites": [["Co", "4e", 0.25, 0.25, 0], ["Co", "4i", 0.2518, 0, 0.2666], ["Co", "8j", 0.006, 0.2616, 0.2552], ["As", "2a", 0, 0, 0], ["As", "4i", 0.1887, 0, 0.5779], ["O", "4i", 0.1086, 0, 0.8887], ["O", "4i", 0.1251, 0, 0.3901], ["O", "4i", 0.3618, 0, 0.6287], ["O", "4i", 0.3681, 0, 0.1391], ["O", "8j", 0.1128, 0.2071, 0.1198], ["O", "8j", 0.1322, 0.2306, 0.6333]], "relaxed_in": "r²SCAN+U (U = 2.3 eV on Co)", "starting_structure": "a calculated one from the Materials Project"}, "ground_state": {"method": "r²SCAN+U", "program": "our DFT code", "energy_above_hull_meV_per_atom": 48, "magnetic_order": "antiferromagnetic", "kind_of_order_is_decided_in_this_method": false}, "notes_on_the_results": {"notes": ["The remaining notes are on the crystal's structure and ground state.", "The magnetic order is undecided, since the lowest states are too close to rank with confidence.", "The electrons with a U may settle in several states, and this is the lowest that a search found in this cell."]}, "run_times": {"this_property": ["Our DFT code, r²SCAN+U single point with density of states (54 atoms, 147 k-points, 363-point k-mesh for the density of states, spin-polarised): 18 min on 16 vCPUs (AMD EPYC)."]}}